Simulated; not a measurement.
{"formula": "LaC", "space_group": "C2/m", "property": "electric field gradients and quadrupole couplings", "method": {"name": "r²SCAN+rVV10", "program": "dft", "known_error": "In our tests on 74 crystals, 83 quadrupole couplings of various elements lay typically 10% from the measured ones, and within 25% four times in five, though small ones can be far off."}, "notes": ["The gradients are for atoms at rest. Vzz is the tensor's principal value of largest size. A coupling is the size of eQVzz/h, for the isotope's tabulated quadrupole moment Q (Stone, IAEA, INDC(NDS)-0833, 2021)."], "caution": "Some of these results are doubtful; see the notes after them.", "structure": {"cell": {"a": 7.831, "b": 3.772, "c": 6.733, "beta": 94.69}, "sites": [["La", "4i", 0.1302, 0, 0.2829], ["C", "4i", 0.4206, 0, 0.4532]], "relaxed_in": "r²SCAN+rVV10", "starting_structure": "a calculated one from the Alexandria database"}, "values": {"sites": {"La": {"Vzz_1e21_V_per_m2": -11.0, "asymmetry": 0.99, "isotope": "139La", "quadrupole_coupling_size_MHz": 54.9, "highest_NQR_line_MHz": 10.5}, "C": {"Vzz_1e21_V_per_m2": -4.13, "asymmetry": 0.1}}}, "ground_state": {"method": "r²SCAN+rVV10", "program": "dft", "energy_above_hull_meV_per_atom": 7, "magnetic_order": "none"}, "notes_on_the_results": {"notes": ["At C, a coarser mesh of k-points may change the gradient by up to a quarter, or by 0.04 × 10²¹ V/m² where it is small.", "Where the asymmetry is near 1, Vzz's sign and axis say little.", "The remaining notes are on the crystal's structure and ground state.", "The crystal's relaxation began in space group P-1 with 4 atoms in the primitive cell, and ended within 0.03 Å of the higher symmetry of space group C2/m."]}, "run_times": {"this_property": ["r²SCAN+rVV10 single point with electric field gradients, 2 runs (4 atoms): 28 s (4,560 k-points) and 66 s (11,700 k-points) on 16 vCPUs (AMD EPYC)."]}}